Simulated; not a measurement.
{"formula": "MgRhZn", "space_group": "Imma", "property": "Bader charges", "method": {"name": "r²SCAN, with Bader's analysis of the density", "program": "our DFT code", "known_error": "In our tests on over 100 crystals, our DFT code's and VASP's mean charges of an element differed by 0.01 e in the median, and by about 0.3 e at most, in perchlorates, where our DFT code's match a calculation with all the electrons."}, "notes": ["A Bader charge is not an oxidation state: in a salt it's usually smaller, and in an alloy it also counts how the atoms share the space.", "Our own script averages the atoms' charges, and gives any maximum of the density on a bond between two like atoms of a non-metal or metalloid to those atoms.", "Electrons between the atoms, as in an electride, count as an atom's unless the density has a maximum there."], "structure": {"cell": {"a": 4.911, "b": 5.626, "c": 6.772}, "sites": [["Mg", "4e", 0, 0.25, 0.6362], ["Rh", "4a", 0, 0, 0], ["Zn", "4c", 0.25, 0.25, 0.25]], "relaxed_in": "r²SCAN", "starting_structure": "a calculated one from the Alexandria database"}, "values": {"mean_charges_e": {"Mg": 1.57, "Rh": -1.49, "Zn": -0.08}, "mean_basin_volumes_Å3": {"Mg": 6.3, "Rh": 25.3, "Zn": 15.2}}, "ground_state": {"method": "r²SCAN", "program": "our DFT code", "energy_above_hull_meV_per_atom": 8, "magnetic_order": "none"}, "run_times": {"this_property": ["Our DFT code, r²SCAN single point with Bader charges (6 atoms, 10×10×10 k-mesh): 26 s on 4 vCPUs (AMD EPYC)."]}}